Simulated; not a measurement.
{"material": "amorphous As₃₉Sb₂₄Se₃₇", "nominal_atomic_percent": {"As": 39.0, "Sb": 24.0, "Se": 37.0}, "how_its_cells_were_made": "A learned potential (a NEP) cooled 6 melts of about 100 atoms (starting temperature 1200 K) at 0.7 K/ps, under 0.3 GPa, and another, PET-MAD, annealed them. VASP, in r²SCAN+rVV10 without spin, then relaxed each glass's atoms and volume at 0 K. The melts were cooled under a load, which was chosen to bring six trial glasses near their measured densities. So fast a quench leaves more disorder than a real glass has, and the composition may really crystallise or unmix.", "cell": "Number 6 of 6. One cell's values scatter about the glass's.", "atoms_in_the_cell": {"As": 40, "Sb": 24, "Se": 38}, "structure": {"method": "A learned potential's quench, last relaxed in r²SCAN+rVV10 by our DFT code.", "cubic_cell_side_angstrom": 14.361, "positions_angstrom": {"As": [[8.81, 6.84, 5.68], [6.24, 1.98, 8.14], [4.9, 2.24, 4.32], [6.09, 1.0, 2.49], [6.41, 7.98, 10.25], [5.71, 11.54, 11.85], [9.71, 5.39, 3.84], [4.13, 1.42, 1.01], [10.83, 13.45, 1.85], [10.67, 13.5, 13.75], [8.8, 7.77, 9.4], [9.62, 11.05, 5.26], [8.21, 3.43, 4.22], [12.94, 9.41, 5.32], [13.22, 11.64, 4.21], [2.55, 7.38, 10.98], [2.97, 2.65, 2.8], [10.88, 2.81, 9.47], [11.03, 9.75, 6.86], [10.79, 1.57, 1.98], [14.29, 11.84, 7.99], [3.06, 13.6, 1.56], [5.4, 7.29, 4.84], [4.79, 9.54, 13.02], [8.73, 1.94, 0.6], [11.38, 4.51, 5.48], [13.62, 13.34, 9.92], [8.44, 12.73, 1.94], [7.13, 3.21, 1.97], [11.41, 12.9, 5.19], [5.99, 2.56, 13.26], [10.36, 5.77, 7.34], [3.34, 5.88, 4.73], [14.01, 9.76, 9.32], [4.95, 10.24, 1.03], [0.73, 6.42, 7.15], [11.92, 11.99, 7.44], [13.41, 11.23, 11.27], [11.11, 13.28, 9.41], [8.18, 13.66, 13.94]], "Sb": [[2.34, 9.71, 9.65], [13.56, 6.0, 4.9], [7.16, 8.33, 12.79], [3.79, 5.88, 9.04], [13.59, 2.63, 14.27], [11.37, 8.64, 11.7], [3.82, 0.77, 7.93], [2.39, 9.68, 5.61], [0.95, 13.13, 5.3], [6.28, 12.85, 5.92], [8.46, 3.37, 12.61], [1.35, 5.8, 1.4], [10.58, 4.93, 0.63], [2.27, 10.05, 1.55], [1.67, 11.13, 12.12], [12.99, 8.24, 1.59], [13.2, 6.42, 9.01], [4.81, 4.89, 12.57], [4.01, 5.02, 2.25], [13.26, 1.74, 4.69], [1.98, 0.87, 12.34], [10.64, 10.81, 13.8], [7.03, 0.17, 9.98], [1.37, 3.77, 7.32]], "Se": [[10.72, 0.87, 8.02], [13.86, 1.38, 11.85], [0.3, 6.59, 11.19], [4.97, 12.58, 0.44], [9.65, 1.52, 4.09], [8.1, 11.77, 12.34], [1.24, 13.72, 14.32], [2.11, 8.23, 3.46], [3.83, 4.1, 6.31], [1.4, 4.02, 13.84], [8.32, 11.66, 7.2], [4.67, 8.84, 6.55], [2.49, 3.78, 9.75], [12.58, 4.49, 2.1], [0.57, 3.82, 4.4], [6.04, 10.33, 9.79], [9.74, 9.89, 10.08], [9.03, 1.21, 11.27], [10.99, 7.52, 0.09], [6.69, 5.86, 6.29], [0.37, 0.2, 3.17], [11.36, 8.66, 3.64], [4.77, 12.69, 8.04], [5.99, 4.91, 10.29], [2.05, 7.83, 14.29], [3.8, 0.35, 5.34], [8.98, 10.46, 1.43], [5.2, 0.93, 11.69], [11.79, 3.92, 12.89], [6.68, 6.08, 13.98], [14.15, 0.69, 6.85], [3.04, 11.55, 3.95], [2.4, 13.16, 10.69], [7.31, 0.88, 6.31], [12.85, 3.84, 8.39], [9.83, 6.56, 11.21], [9.08, 3.92, 8.21], [13.02, 10.63, 0.57]]}}, "density": {"method": "The volume that VASP's r²SCAN+rVV10 gave after the learned potential's quench.", "known_error": "It was about 4% under the measured density in 32 chalcogenide glasses and films.", "g_per_cm3": 5.0}, "thermal_conductivity": {"method": "Calculated by the harmonic theory of Allen and Feldman, in r²SCAN+rVV10 without spin, by our plane-wave PAW DFT code. That relaxed the cell's atoms again at its volume, to 0.003 eV/Å, and found its force constants by perturbation theory, at 300 eV and Γ. They were interpolated to 4×4×4 wavevectors, with the long-ranged forces of the Born charges. A mode's diffusivity sums its couplings to the others by the heat flux, and we gave that sum's delta function a Gaussian's standard deviation of 0.37 meV, which is four spacings of the lower half of the modes. The modes have Bose–Einstein statistics, and the structure is frozen at every temperature. Anharmonicity, the long free paths of sound waves, any electrons' heat and a film's interfaces are left out.", "known_error": "It usually reads low, and it failed its check on changes. For about 35 chalcogenide glasses and films at room temperature, it gave a median of about 0.75 of the measured value, and 0.6 to 1.15 for eight in ten. Most bulk selenides read about 0.7, as did Ge₂Sb₂Te₅, the best-measured film, while one laboratory's films and two Te-rich glasses mostly read high. It followed the changes among bulk Ge–Ga–Se glasses, but among like tellurides it did worse than assuming none. Other temperatures are unchecked, and many such glasses soften or crystallise below 600 K.", "at_300_k_w_per_m_k": 0.144, "along_x_y_and_z_at_300_k_w_per_m_k": [0.141, 0.161, 0.131], "by_temperature_w_per_m_k": {"100 K": 0.132, "150 K": 0.139, "200 K": 0.142, "250 K": 0.144, "300 K": 0.144, "400 K": 0.145, "500 K": 0.146, "600 K": 0.146}}, "dielectric_response": {"method": "Perturbation theory in r²SCAN+rVV10 by our DFT code, on one shifted k-point, with the ions' part from the harmonic modes at Γ. One soft mode can dominate that part in a cell.", "known_error": "These weren't checked against measurements, and defect levels in a quenched cell's gap can inflate them. In 99 chalcogenide cells the electronic constant was a median 6% above that of a method in VASP, and the static one 9%. In this cell, the program warned that the k-points may be too few for this response.", "electronic_dielectric_constant": 13.4, "static_dielectric_constant": 21.0, "mean_born_charges_e": {"As": 0.36, "Sb": 2.37, "Se": -1.88}}, "run_times": ["r²SCAN+rVV10 relaxation, perturbation theory with a field and Allen–Feldman sums in our DFT code (102 atoms): 1,335 s on 16 vCPUs (AMD EPYC)."]}